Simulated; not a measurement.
{"formula": "ZnGe2F6", "space_group": "C2/c", "property": "relaxed structure and formation energy", "method": {"name": "r²SCAN", "program": "dft", "known_error": "On oxides and halides in our tests, it missed measured formation enthalpies by 0.07 eV per atom and volumes by 1% on average. Its competing phases and elements may have used any of our builds. Put on one zero, their energies agreed within 0.13 meV per atom in nine of ten, but about one magnetic run in fifty ended in another state."}, "notes": ["The hull is built from a list of measured and predicted phases of these elements, in the same method. Most of those were relaxed by a learned potential and then loosely by DFT, which in a few left the potential's cell as it was.", "A label such as F1 counts that element's sites, in the structure's order.", "The formation energy is relative to hcp Zn, diamond Ge and F₂ molecules.", "Our list of phases has no other structure of this formula, so none was compared.", "The gap of a halide in r²SCAN is typically 25 to 35% too narrow, by our tests."], "structure": {"cell": {"a": 9.24, "b": 11.02, "c": 5.406, "beta": 104.39}, "sites": [["Zn", "4e", 0, 0.07, 0.25], ["Ge", "8f", 0.1536, 0.3712, 0.145], ["F", "8f", 0.1011, 0.3731, 0.4565], ["F", "8f", 0.1196, 0.0631, 0.6118], ["F", "8f", 0.139, 0.2014, 0.1584]], "relaxed_in": "r²SCAN", "before_relaxation": {"source": "a calculated one from the Alexandria database", "space_group": "C2/c", "cell": {"a": 9.356, "b": 11.319, "c": 5.425, "beta": 102.29}, "sites": [["Zn", "4e", 0, 0.0739, 0.25], ["Ge", "8f", 0.1583, 0.3748, 0.1517], ["F", "8f", 0.091, 0.3837, 0.4646], ["F", "8f", 0.1205, 0.0593, 0.6074], ["F", "8f", 0.1416, 0.2046, 0.1666]]}}, "values": {"formation_energy_eV_per_atom": -2.247, "energy_above_hull_meV_per_atom": 111, "cohesive_energy_eV_per_atom": 3.86, "band_gap_eV": 4.53, "gap_is_direct": false, "least_direct_gap_eV": 4.63, "density_g_per_cm3": 4.04, "volume_Å3_per_atom": 14.81, "magnetic_order": "none", "dimensions_of_bonding": 3, "is_polar": false, "nearest_neighbours_Å": {"Ge–F": 1.86, "Zn–F": 1.99}, "neighbours": {"Zn": "6 F (2 at 1.99 and 4 at 2.08 Å) [ZnF₆ octahedron, angles 81 to 96°]", "Ge": "4 F (2 at 1.86 to 1.88 and 2 at 2.28 to 2.30 Å, the nearest two 86° apart) [GeF₄, all to one side, with angles of 75 to 151°]", "F1": "2 Ge at 1.86 and 2.28 Å (105° apart)", "F2": "2 Zn at 1.99 and 2.08 Å (99° apart) and 1 Ge at 2.30 Å", "F3": "1 Ge at 1.88 Å and 1 Zn at 2.08 Å (Ge–F–Zn 139°)"}, "shortest_distances_of_other_pairs_Å": {"Zn–Zn": 3.11, "Ge–Ge": 3.31, "Zn–Ge": 3.71}, "lowest_mixture_of_other_formulas": [{"formula": "ZnGeF6", "space_group": "R-3", "share_of_atoms": 0.889, "formation_energy_eV_per_atom": -2.653, "structure_is_by_analogy": true}, {"formula": "Ge", "share_of_atoms": 0.111}], "energy_above_that_mixture_meV_per_atom": 111}, "notes_on_the_results": {"notes": ["DFT reaches this structure both by itself and after a learned potential has taken the relaxation's first steps. No distortion of lower symmetry was looked for, except any that an order of spins or orbitals brings, so the crystal may be unstable against one.", "Through its 6 F, Zn shares edges with 2 Zn, and corners with 6 Ge. Through its 4 F, Ge shares an edge with 1 Ge, and corners with 3 Zn.", "No moments survive from a start with parallel spins.", "The band gap is indirect, from a point near k = (0.71, 0, −0.41) to Γ. The least direct gap lies at a point near k = (0.34, 0.06, −0.07). Here k is in the reciprocal axes of the conventional cell."]}, "run_times": {"relaxation_and_ground_state": ["The learned potential PET-MAD, first guess at the structure, which DFT may not use (18 atoms): 22 s on 4 vCPUs (AMD EPYC).", "r²SCAN single point, 2 runs (18 atoms, spin-polarised): 12 s (45 k-points) and 16 s (36 k-points) on 4 vCPUs (AMD EPYC).", "r²SCAN relaxation, 2 runs (18 atoms): 9 s (168 k-points, 2 steps) and 15 s (45 k-points, 10 steps) on 16 vCPUs (AMD EPYC).", "r²SCAN relaxation, 2 runs (18 atoms, 24 k-points): 22 s (7 steps) and 23 s (8 steps) on 4 vCPUs (AMD EPYC).", "r²SCAN single point with band energies, 3 runs (18 atoms, 45 k-points): from 8 s (bands at 43 k-points) to 12 s (bands at 96 k-points) on 16 vCPUs (AMD EPYC), summing to 28 s.", "Together these used 20 vCPU-minutes."]}}